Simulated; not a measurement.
{"film": "amorphous In–Ga–Zn oxide (In:Ga:Zn = 1:2:1)", "defect": "one added H", "method": "Plane-wave PAW DFT in VASP 6.6.1, with the potentials In_d, Ga_d_GW, Zn, O and H, at 450 eV, in a periodic amorphous cell of about 72 metal atoms, made self-consistent at the one k-point (¼, ¼, ¼). Each run begins with a rough one in PBEsol, which in a charged cell gives a BRMIX warning, as it starts from neutral atoms. Every run is a single point at a structure that r²SCAN relaxed in our DFT code, in a cell that a learned potential had quenched. A defect's structure is a minimum from a search about one site. It needn't be the lowest there, nor its charge the stable one. The cell has one defect for about 100 O, and a uniform background cancels any charge. Its O are matched to the perfect film's by the least movement, which also names any vacant site, and a distance from the defect is from the nearest of that site and its H. r²SCAN and LAK are meta-GGAs, and HSE06 is a screened hybrid. A quadrupole coupling, as NMR sees it, is C_Q = eQV_zz/h, where V_zz is the largest principal value in size of the electric field gradient at the nucleus, with the atoms at rest and no spin. η is that tensor's asymmetry, from 0 to 1, and near 1 the sign of C_Q means little. Q is 2.85783 for ²H, −25.58 for ¹⁷O, 772 for ¹¹⁵In, 107 for ⁷¹Ga and 122 for ⁶⁷Zn, in mb (Pyykkö, Mol. Phys. 116, 1328, 2018), the last good to 8%. The cores are frozen, so their polarisation is left out. The atoms described are any H, any hydroxyl's O, the nearest metal to any H on metal and, where electrons are trapped, the nearby metal or pair of metals whose spheres gain most s electrons in r²SCAN. Beside an H, those must also match the metals that hold the electrons in our DFT code. If that leaves no O or no metal, the most changed one is added, which is that within 4 Å whose 1s level the defect moves most, up or down. In, Ga and Zn count as bonded to O within 2.65, 2.35 and 2.5 Å, and to H within 2.45, 2.2 and 2.25, and H to O within 1.3.", "film's_making": "The film is modelled by 8 cubic, periodic and stoichiometric cells of 171 atoms, with no surface and no hydrogen of their own. A learned potential cooled each from a melt, at 10 K/ps from 1,900 to 700 K, at no pressure. r²SCAN relaxed the cells to zero pressure, though a cube keeps a shear stress of about 1 GPa, and aged them: it put a vacancy (neutral, and +2) or a proton at each O, or a hydride beside each metal atom, relaxed, undid that and relaxed again, and kept any form that was over 0.04 eV lower with no O–O or metal–metal bond. A wider search can still find lower ones. A sputtered or ALD film isn't made so, and its structure may differ.", "known_errors": "Against PySCF's r²SCAN with all electrons in 11 small molecules, the gradients at In, Ga and Zn were on average 10 to 12% too small with the usual potentials, and 2 to 4% with semicore ones, which free the next s and p shells. With either they were about 4% too small at O, and 3% too large at H. In four cells of amorphous InGaZnO₄, semicore potentials raised In's by 10%, Ga's by 9% and Zn's by 4%. No value here is corrected for that. In five defects' cells with the usual potentials, a cutoff of 600 eV or four k-points moved an element's in r²SCAN by under 1% on average. No larger cell was tried, and no second code has repeated a film.", "lab_check": "Against seven measured couplings of Zn, Ga and O in crystalline oxides and hydroxides, r²SCAN's median miss was 20%, which misses our bar of 15%, LAK's 20% and HSE06's 18%. r²SCAN's were 20 to 26% too small at three Ga, 43% at the one Zn, and up to 17% too large at three O. With semicore potentials, which we tried afterwards, its median miss was 18%. We found none at In or H, or in a film.", "series": "Quadrupole couplings: added H atoms in amorphous In–Ga–Zn oxide (In:Ga:Zn = 1:2:1)", "cell": {"name": "cell 3, site 106", "atoms_with_no_defect": "In18 Ga36 Zn18 O99", "side_Å": 12.83, "film's_density_g/cm³": 5.66}, "charge": "+1", "hydrogen_is": "a hydroxyl", "atoms_within_4_Å_of_the_defect_or_described_below,_by_their_numbers_in_this_cell,_xyz_in_Å": "H 171: 0.00 0.00 0.00; O 107: 0.79 -0.17 -0.54; O 106: -1.46 -0.22 1.19; Ga 22: -0.17 -0.97 2.19; O 121: -1.71 0.45 -1.82; In 12: -0.28 -1.03 -2.33; In 4: 2.31 1.37 -0.07; O 73: 1.07 -2.21 1.60; In 2: -2.82 -0.75 -0.34; In 14: -1.07 2.38 -1.47; O 139: -1.45 2.59 0.69; O 72: -1.61 -2.28 -1.27; O 127: 1.01 2.81 -0.81; O 126: 0.62 0.30 3.17; Ga 42: 2.69 -1.71 0.80; Ga 25: -2.32 1.48 1.85; O 170: 3.07 -0.05 1.48; O 102: 2.69 1.15 -2.23; O 77: 3.43 -1.40 -0.91; O 155: 1.50 -1.54 -3.23; O 152: 2.45 2.33 1.93; Ga 35: 2.91 -0.66 -2.54", "nuclei": [{"nucleus": "²H of atom 171", "is": "a hydroxyl's H", "neighbours_(and_how_many_O_each_metal_has)": "nearest O at 0.977 and 1.90 Å; its O has In at 2.21 Å (6 O), In at 2.25 Å (5 O)", "C_Q_MHz": {"r²SCAN": 0.254, "LAK": 0.253, "HSE06": 0.256}, "η": {"r²SCAN": 0.07, "LAK": 0.07, "HSE06": 0.07}}, {"nucleus": "¹⁷O of atom 107", "is": "a hydroxyl's O", "neighbours_(and_how_many_O_each_metal_has)": "In at 2.21 Å (6 O), In at 2.25 Å (5 O); H at 0.977 Å", "from_the_defect_Å": 0.98, "in_the_perfect_film": "Ga at 1.90 Å (4 O), In at 2.15 Å (6 O), In at 2.25 Å (5 O)", "moved_from_there_Å": 0.31, "in_the_perfect_film_in_r²SCAN": {"C_Q_MHz": 4.81, "η": 0.37}, "C_Q_MHz": {"r²SCAN": 6.1, "LAK": 6.02, "HSE06": 6.24}, "η": {"r²SCAN": 0.84, "LAK": 0.96, "HSE06": 0.81}}, {"nucleus": "⁷¹Ga of atom 22", "is": "the most changed metal within 4 Å", "neighbours": "O at 1.79, 1.80, 1.85 and 1.89 Å; nearest metal Ga at 2.90 Å", "from_the_defect_Å": 2.4, "in_the_perfect_film": "O at 1.84, 1.84, 1.86 and 1.90 Å; nearest metal Ga at 2.97 Å", "moved_from_there_Å": 0.82, "in_the_perfect_film_in_r²SCAN": {"C_Q_MHz": 18.7, "η": 0.57}, "C_Q_MHz": {"r²SCAN": 19.1, "LAK": 19.2, "HSE06": 19.9}, "η": {"r²SCAN": 0.35, "LAK": 0.35, "HSE06": 0.35}}], "other_atoms_within_4_Å": {"columns": "the atom (and its neighbours), its distance from the defect in Å, C_Q in MHz in the perfect film in r²SCAN, the same here in r²SCAN, LAK and HSE06, and η here in r²SCAN", "rows": ["O 106 (InGa2, was InGa2Zn) 1.90 2.51 3.86 3.60 4.04 0.95", "O 121 (In4) 2.54 1.96 1.88 1.75 1.99 0.64", "In 12 (5 O) 2.56 -300 -276 -273 -293 0.53", "In 4 (6 O) 2.68 131 -132 -131 -139 0.86", "O 73 (Ga3) 2.93 5.41 5.52 5.13 5.77 0.78", "In 2 (6 O) 2.94 -153 -112 -112 -120 0.22", "In 14 (6 O) 3.00 -290 -279 -278 -293 0.57", "O 139 (In2Ga) 3.04 4.24 4.03 3.71 4.29 0.44", "O 72 (In3Zn) 3.06 -2.94 -3.14 -2.93 -3.36 0.17", "O 127 (In2Ga) 3.09 3.95 4.06 3.77 4.24 0.85", "O 126 (InGa2) 3.25 4.75 4.51 4.10 4.79 0.53", "Ga 42 (4 O) 3.29 18.9 20.0 20.0 20.7 0.38", "Ga 25 (5 O) 3.31 -25.4 -24.1 -24.3 -25.0 0.39", "O 170 (InGa2) 3.41 -3.07 3.05 2.80 3.22 0.93", "O 102 (InGa2) 3.68 -4.75 -4.66 -4.48 -4.77 0.68", "O 77 (Ga2Zn) 3.82 5.11 5.22 4.94 5.34 0.62", "O 155 (InGaZn) 3.88 5.23 5.07 4.66 5.28 0.27", "O 152 (In2GaZn) 3.89 1.39 1.30 1.28 1.31 0.34", "Ga 35 (4 O) 3.92 -9.9 -10.4 -10.4 -10.9 0.84"]}, "run_times": ["r²SCAN ground state, with core levels and field gradients, in VASP, 2 runs (171 to 172 atoms): 743 to 829 s each on 16 vCPUs (AMD EPYC, Intel Xeon).", "LAK ground state, with core levels and field gradients, in VASP (172 atoms): 1,006 s on 16 vCPUs (AMD EPYC).", "HSE06 ground state, with core levels and field gradients, in VASP (172 atoms): 3,657 s on 16 vCPUs (AMD EPYC)."]}